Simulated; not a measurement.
{"formula": "CuAgIn", "space_group": "Pnma", "property": "Bader charges", "method": {"name": "r²SCAN, with Bader's analysis of the density", "program": "our DFT code", "known_error": "In our tests on over 100 crystals, our DFT code's and VASP's mean charges of an element differed by 0.01 e in the median, and by about 0.3 e at most, in perchlorates, where our DFT code's match a calculation with all the electrons."}, "notes": ["A Bader charge is not an oxidation state: in a salt it's usually smaller, and in an alloy it also counts how the atoms share the space.", "Our own script averages the atoms' charges, and gives any maximum of the density on a bond between two like atoms of a non-metal or metalloid to those atoms.", "Electrons between the atoms, as in an electride, count as an atom's unless the density has a maximum there."], "structure": {"cell": {"a": 5.596, "b": 4.406, "c": 8.225}, "sites": [["Cu", "4c", 0.2192, 0.25, 0.1128], ["Ag", "4c", 0.0307, 0.25, 0.7763], ["In", "4c", 0.2089, 0.25, 0.4345]], "relaxed_in": "r²SCAN", "starting_structure": "a calculated one from the Open Quantum Materials Database"}, "values": {"mean_charges_e": {"Cu": -0.16, "Ag": -0.18, "In": 0.34}, "mean_basin_volumes_Å3": {"Cu": 14.4, "Ag": 17.9, "In": 18.4}}, "ground_state": {"method": "r²SCAN", "program": "our DFT code", "energy_above_hull_meV_per_atom": 72, "magnetic_order": "none"}, "run_times": {"this_property": ["Our DFT code, r²SCAN single point with Bader charges (12 atoms, 450 k-points): 19 s on 16 vCPUs (Intel Xeon)."]}}